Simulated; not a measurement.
{"formula": "MnFe2O4", "space_group": "Fd-3m", "property": "relaxed structure and ground state", "method": {"name": "revPBE", "program": "dft", "in_general": "The crystal is relaxed with density functional theory in a plane-wave PAW code, using revPBE, a GGA functional, with spin. DFT starts from a learned potential's guess (PET-MAD or PET-OMat) where that lies near the starting structure, and from the starting structure too where the guess goes far. A few collinear magnetic orders are tried wherever a moment survives, and the relaxation keeps the starting symmetry unless such an order lowers it. All this is at 0 K, for perfectly ordered crystals, without zero-point energy, spin–orbit coupling, a Hubbard U or long-range dispersion forces.", "caveats": ["The ground state's runs didn't search the filling of the open d or f shell, so a state of lower energy, perhaps with a gap, may have been missed.", "It is calculated as a normal spinel, with all the Mn on the tetrahedral sites. Real samples are partly inverted."]}, "values": {"volume_Å3_per_atom": 11.08, "density_g_per_cm3": 4.94, "formation_energy_eV_per_atom": -1.243, "band_gap_eV": 0.0, "magnetic_order": "ferrimagnetic", "net_spin_moment_μB_per_formula_unit": 5.0, "largest_atomic_spin_moment_μB": 3.67}, "structure": {"origin_choice": 2, "cell": {"a": 8.529}, "sites": [["Mn", "8a", 0.125, 0.125, 0.125], ["Fe", "16d", 0.5, 0.5, 0.5], ["O", "32e", 0.2561, 0.2561, 0.2561]], "relaxed_in": "revPBE", "starting_structure": "a measured one from the Crystallography Open Database", "before_relaxation": {"space_group": "Fd-3m", "origin_choice": 2, "cell": {"a": 8.498}, "sites": [["Mn", "8a", 0.125, 0.125, 0.125], ["Fe", "16d", 0.5, 0.5, 0.5], ["O", "32e", 0.2639, 0.2639, 0.2639]]}}, "measured": ["The calculation began from the structure of COD 1528316 (Antic et al., The Journal of Physical Chemistry B, 2004)."], "notes_on_the_results": {"notes": ["Relaxed MnFe₂O₄: space group Fd-3m, 14 atoms in the primitive cell, 11.08 Å³ per atom, 4.94 g/cm³", "Neighbours: Mn has 4 O at 1.94 Å [MnO₄ tetrahedron]. Fe has 6 O at 2.08 Å [FeO₆ octahedron]. O has 1 Mn at 1.94 Å and 3 Fe at 2.08 Å. The shortest Fe–Fe distance is 3.02 Å, Mn–Fe 3.54 Å and Mn–Mn 3.69 Å.", "Formation energy: −1.243 eV per atom, from α-Mn (space group I-43m, taken as ferrimagnetic, unlike the real metal), ferromagnetic bcc Fe (space group Im-3m) and O₂ molecules.", "Magnetism: ferrimagnetic, with a net moment of 5.00 μB per formula unit (μ₀M = 0.751 T). Spins are parallel out to 3.02 Å, and opposed in all of the Fe–Mn pairs at 3.54 Å and in none of the Mn–Mn pairs at 3.69 Å. The moments within atomic spheres, whose radii are about 0.4 of each atom's shortest bond and so grow with it, are Mn −3.26, Fe 3.67, O 0.24 μB.", "This is the lowest state found from 18 collinear starts. On the structure relaxed from parallel spins, rougher runs with fewer k-points give the states these energies in meV per Mn or Fe atom, by the share of pairs that are opposed: this order (none of Fe–Fe at 3.03 Å, all of Fe–Mn at 3.55 Å and none of Mn–Mn at 3.71 Å), −345; half of Fe–Fe at 3.03 Å, 3/4 of Fe–Mn at 3.55 Å and none of Mn–Mn at 3.71 Å, −268; 2/3 of Fe–Fe at 3.03 Å, half of Fe–Mn at 3.55 Å and half of Mn–Mn at 3.71 Å, −207; parallel, 0. With each relaxed and with the full k-points, this state lies 347 meV per Mn or Fe atom below parallel spins. The list leaves out further states, from −205 up.", "Band gap (revPBE): none, as the valence and conduction bands overlap, by at least 0.07 eV. The density of states at the Fermi level, averaged over about 0.1 eV, is 0.18 per eV per atom. Its spin polarisation is 100%, in favour of the minority spin. It is a half-metal: the majority spin has a gap of 2.55 eV, with the Fermi level 0.33 eV above the gap's lower edge."]}, "run_times": {"this_calculation": ["revPBE single point, 22 runs (spin-polarised): from 6 s (14 atoms, 128 k-points, light settings) to 53 s (28 atoms, 64 k-points, light settings) on 4 vCPUs, summing to 6.1 min.", "revPBE single point (28 atoms, 64 k-points, spin-polarised, light settings): 48 s on 16 vCPUs (Intel Xeon).", "revPBE relaxation, 2 runs (14 atoms, 6×6×6 k-mesh, spin-polarised): 29 s (5 steps) and 1.9 min (11 steps) on 4 vCPUs.", "revPBE single point with band energies, 2 runs (14 atoms, 8×8×8 k-mesh, spin-polarised): 25 s (bands at 68 k-points) and 34 s (bands at 179 k-points) on 16 vCPUs (Intel Xeon).", "revPBE single point with band energies, 3 runs (14 atoms, 8×8×8 k-mesh, spin-polarised): from 15 s (bands at 20 k-points) to 25 s (bands at 15 k-points) on 4 vCPUs, summing to 63 s.", "Together these used 66 vCPU-minutes."]}}